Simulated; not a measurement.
{"formula": "ErH2Cl", "space_group": "P-3m1", "property": "relaxed structure and formation energy", "method": {"name": "r²SCAN+rVV10", "program": "our DFT code", "known_error": "On layered crystals in our tests, it missed measured formation enthalpies by 0.08 eV per atom and volumes by 1.9% on average. Its competing phases and elements may have used any of our builds. Put on one zero, their energies agreed within 0.13 meV per atom in nine of ten, but about one magnetic run in fifty ended in another state."}, "notes": ["A learned potential took the relaxation's first steps, and DFT finished it. No distortion of lower symmetry was looked for, except any that an order of spins or orbitals brings, so the crystal may be unstable against one.", "The hull is built from a list of measured and predicted phases of these elements, in the same method. Most of those were relaxed by a learned potential and then loosely by DFT, which in a few left the potential's cell as it was.", "The formation energy leaves out zero-point energy, which matters with so much hydrogen.", "A label such as H1 counts that element's sites, in the structure's order.", "The formation energy is relative to hcp Er (taken without spin, though weak 5d moments would lower that metal by about 20 meV per atom in r²SCAN with 4f frozen), H₂ molecules and Cl₂ molecules.", "Our list of phases has no other structure of this formula, so none was compared.", "Er is calculated as trivalent, with its 4f electrons held in the core, so their moment and levels are left out. Its PAW file is pslibrary's, regenerated with an added f projector that was set by agreement with VASP.", "Holding 4f in the core leaves false steps in formation energy from one lanthanide to the next. The energy above the hull mostly cancels these steps. A frozen 4f shell overstates the lanthanides' contraction. In our r²SCAN tests against measured cells, insulators' volumes were typically 2% too large with Pr or Nd and 1 to 2% too small with Dy to Tm, against 0.5% too large with Y, La or Lu.", "The gap in r²SCAN+rVV10 is usually too narrow, but the 4f levels that are left out, above all Pr's and Tb's, can really lie inside a wide gap, and make the real one narrower still."], "structure": {"cell": {"a": 3.628, "c": 9.693}, "sites": [["Er", "2d", "1/3", "2/3", 0.1632], ["H", "2c", 0, 0, 0.1407], ["H", "2d", "1/3", "2/3", 0.9397], ["Cl", "2d", "1/3", "2/3", 0.656]], "relaxed_in": "r²SCAN+rVV10", "before_relaxation": {"source": "a guess, made by putting other elements into another crystal's structure, and relaxing or resizing it with learned potentials", "space_group": "P-3m1", "cell": {"a": 3.658, "c": 10.021}, "sites": [["Er", "2d", "1/3", "2/3", 0.1578], ["H", "2c", 0, 0, 0.1347], ["H", "2d", "1/3", "2/3", 0.9414], ["Cl", "2d", "1/3", "2/3", 0.6674]]}}, "values": {"formation_energy_eV_per_atom": -1.458, "energy_above_hull_meV_per_atom": 0, "band_gap_eV": 2.02, "gap_is_direct": false, "least_direct_gap_eV": 2.28, "density_g_per_cm3": 6.15, "volume_Å3_per_atom": 13.81, "magnetic_order_without_4f_moments": "none", "dimensions_of_bonding": 2, "is_polar": false, "nearest_neighbours_Å": {"Er–H": 2.11, "Er–Cl": 2.73}, "neighbours": {"Er": "7 H (3 at 2.11, 1 at 2.17 and 3 at 2.32 Å) and 3 Cl at 2.73 Å", "H1": "3 Er at 2.11 Å", "H2": "4 Er (1 at 2.17 and 3 at 2.32 Å)", "Cl": "3 Er at 2.73 Å"}, "shortest_distances_of_other_pairs_Å": {"Er–Er": 3.63}, "lowest_mixture_of_other_formulas": [{"formula": "ErH3", "space_group": "P-3c1", "share_of_atoms": 0.5, "formation_energy_eV_per_atom": -0.754, "structure_is_from": "the Materials Project"}, {"formula": "ErHCl2", "space_group": "P6_3/mmc", "share_of_atoms": 0.5, "formation_energy_eV_per_atom": -2.12, "structure_is_from": "OQMD"}], "energy_above_that_mixture_meV_per_atom": -21}, "notes_on_the_results": {"notes": ["Through its 7 H and 3 Cl, Er shares faces with 6 Er, and edges with 3 Er.", "The strongest bonds, judged by their lengths, form layers, and the shortest contact between those is Cl–Cl at 3.68 Å.", "No moments survive from a start with parallel spins.", "The band gap is indirect, from Γ to K. The least direct gap lies at Γ."]}, "run_times": {"relaxation_and_ground_state": ["The learned potential PET-OMat, first guess at the structure, which DFT may not use (8 atoms): 12 s on 4 vCPUs (Intel Xeon).", "Our DFT code, r²SCAN+rVV10 single point (8 atoms, 144 k-points, spin-polarised): 10 s on 4 vCPUs (Intel Xeon).", "Our DFT code, r²SCAN+rVV10 relaxation (8 atoms, 144 k-points, 7 steps): 18 s on 4 vCPUs (Intel Xeon).", "Our DFT code, r²SCAN+rVV10 relaxation (8 atoms, 400 k-points, 3 steps): 11 s on 16 vCPUs (Intel Xeon).", "Our DFT code, r²SCAN+rVV10 single point with band energies, 2 runs (8 atoms, 144 k-points): 8 s (bands at 6 k-points) and 12 s (bands at 70 k-points) on 4 vCPUs (Intel Xeon).", "Together these used 6.9 vCPU-minutes."]}}